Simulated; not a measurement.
{"formula": "LuGaO3", "space_group": "P6_3cm", "property": "band gap under pressure", "method": {"name": "r²SCAN, from cells of slightly less and more volume with the shape and atoms relaxed, at 0 K", "program": "dft", "known_error": "In our tests of r²SCAN on nine mostly stiff crystals without moments, the gap's dE/d ln V was on average 1.0 eV from the measured one and its dE/dP 7 meV per GPa, though a soft crystal's error per GPa can be many times that."}, "notes": ["The remaining notes are on the crystal's structure and ground state.", "The gap in r²SCAN is typically 20 to 30% too narrow, by our tests."], "values": {"gap_slope_with_pressure_meV_per_GPa": 25.3, "gap_slope_with_log_volume_eV": -4.62, "least_direct_gap_slope_with_log_volume_eV": -4.62, "hydrostatic_bulk_modulus_GPa": 182}, "structure": {"cell": {"a": 5.933, "c": 11.615}, "sites": [["Lu", "2a", 0, 0, 0], ["Lu", "4b", "1/3", "2/3", 0.0426], ["Ga", "6c", 0.3342, 0, 0.2751], ["O", "2a", 0, 0, 0.2988], ["O", "4b", "1/3", "2/3", 0.2552], ["O", "6c", 0.3048, 0, 0.112], ["O", "6c", 0.3615, 0, 0.4369]], "relaxed_in": "r²SCAN", "starting_structure": "a calculated one from the Materials Project"}, "ground_state": {"method": "r²SCAN", "program": "dft", "energy_above_hull_meV_per_atom": 12, "band_gap_eV": 3.35, "magnetic_order": "none"}, "notes_on_the_results": {"notes": ["With 2% less and more volume (steps of 0.02 in ln V), and the shape and atoms relaxed, the pressure changes by +3.79 and −3.49 GPa, which is a bulk modulus of 182 GPa. Each 1% of volume changes a by 0.41% and c by 0.18%.", "The r²SCAN gap changes by +91 meV when squeezed and by −94 meV when stretched, so dE/d ln V is −4.62 eV and dE/dP is 25.3 meV per GPa.", "The gap stays direct, so the least direct gap has nearly the same slope."]}, "run_times": {"this_property": ["r²SCAN relaxation in a fixed cell, 5 runs (30 atoms, 196 k-points): from 22 s (1 step) to 58 s (4 steps) on 16 vCPUs (AMD EPYC), summing to 3.5 min.", "r²SCAN single point with band energies, 3 runs (30 atoms, 32 k-points, bands at 34 k-points): 19 to 23 s each on 16 vCPUs (AMD EPYC), summing to 62 s.", "Together these used 72 vCPU-minutes."]}}